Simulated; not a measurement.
{"material": "amorphous Zr₅₄Hf₃₈Ba₈ oxide", "nominal_atomic_percent": {"Ba": 2.74, "Hf": 13.01, "O": 65.75, "Zr": 18.49}, "how_its_cells_were_made": "The learned potential PET-MAD-S 1.6 cooled 6 melts of about 100 atoms (starting temperature 4300 to 4500 K) at 94 to 99 K/ps, with its pressure corrected to DFT's, to 45% of their starting temperature, and then to 300 K in a few ps. VASP, in r²SCAN+rVV10 without spin, then relaxed each glass's atoms and volume at 0 K. Springs kept the hot anions from pairing. So fast a quench leaves more disorder than a real glass has, and the composition may really crystallise or unmix.", "cell": "Number 3 of 6. One cell's values scatter about the glass's.", "atoms_in_the_cell": {"Ba": 2, "Hf": 13, "O": 66, "Zr": 19}, "structure": {"method": "A learned potential's quench, last relaxed in r²SCAN+rVV10 by our DFT code.", "cubic_cell_side_angstrom": 10.961, "positions_angstrom": {"Ba": [[2.23, 1.46, 9.18], [4.27, 6.13, 0.68]], "Hf": [[9.84, 6.09, 4.34], [7.94, 8.29, 5.69], [8.1, 8.27, 1.9], [5.29, 9.61, 4.21], [10.33, 3.78, 10.07], [3.14, 10.08, 1.61], [2.34, 8.3, 9.31], [4.21, 2.12, 1.37], [5.24, 7.16, 8.01], [10.78, 9.3, 3.89], [1.17, 4.01, 1.81], [8.82, 0.58, 5.1], [6.19, 6.03, 3.98]], "O": [[9.13, 4.44, 8.45], [1.3, 10.02, 2.49], [10.23, 1.91, 5.88], [6.35, 2.33, 1.51], [2.53, 0.98, 1.06], [6.04, 7.87, 4.88], [1.41, 9.77, 8.2], [10.7, 5.15, 0.62], [0.78, 4.61, 8.8], [3.7, 8.26, 2.28], [7.67, 1.15, 3.43], [6.29, 4.75, 0.2], [4.64, 2.47, 3.39], [0.84, 2.33, 2.99], [7.93, 6.33, 5.01], [7.13, 7.99, 7.54], [1.18, 7.2, 7.86], [7.62, 9.55, 0.14], [6.73, 2.79, 8.09], [3.51, 8.55, 4.86], [6.74, 9.69, 2.65], [1.87, 6.04, 1.96], [9.24, 6.39, 2.42], [9.36, 9.64, 8.88], [4.21, 5.86, 3.57], [1.23, 7.86, 10.86], [5.98, 4.39, 5.16], [8.53, 3.55, 0.03], [10.07, 8.81, 1.71], [5.02, 2.18, 6.12], [3.88, 10.91, 3.35], [5.92, 8.1, 9.78], [4.18, 5.96, 6.66], [3.46, 6.56, 9.18], [1.12, 5.15, 6.13], [4.64, 10.68, 5.81], [9.23, 0.78, 1.09], [7.23, 0.96, 10.34], [7.39, 4.46, 2.99], [0.52, 7.34, 3.58], [9.99, 7.26, 6.05], [0.04, 4.64, 3.5], [8.87, 8.47, 3.86], [4.64, 2.43, 10.39], [2.42, 3.11, 5.08], [7.59, 2.25, 5.58], [0.98, 9.16, 5.6], [3.08, 3.75, 1.35], [3.47, 3.69, 7.93], [9.52, 9.76, 5.94], [3.53, 9.53, 10.54], [9.66, 7.22, 8.53], [7.04, 10.28, 5.4], [0.51, 2.68, 0.38], [6.06, 5.39, 8.39], [3.85, 8.7, 7.81], [8.26, 0.74, 7.37], [2.3, 0.69, 6.33], [8.46, 6.98, 0.13], [10.17, 0.22, 3.6], [5.3, 0.09, 8.52], [9.68, 4.45, 5.87], [6.65, 6.81, 2.13], [5.09, 0.04, 1.0], [0.25, 0.11, 10.65], [9.98, 2.04, 8.94]], "Zr": [[7.98, 5.18, 1.14], [0.5, 3.32, 4.98], [10.43, 5.67, 7.45], [5.26, 4.1, 7.06], [3.54, 1.5, 4.94], [9.37, 0.38, 9.98], [8.8, 2.78, 7.23], [6.54, 2.97, 10.21], [2.47, 5.38, 7.67], [7.26, 0.49, 1.54], [0.29, 0.78, 1.66], [6.25, 0.76, 6.93], [2.77, 9.72, 6.41], [5.55, 10.09, 10.2], [2.75, 7.11, 3.63], [6.56, 2.85, 3.82], [10.73, 8.8, 7.4], [0.15, 7.06, 1.36], [8.1, 8.1, 9.47]]}}, "density": {"method": "The volume that VASP's r²SCAN+rVV10 gave after the learned potential's quench.", "known_error": "It was 4% from the measured density (root mean square) in 45 oxide glasses and dense films.", "g_per_cm3": 6.79}, "thermal_conductivity": {"method": "Calculated by the harmonic theory of Allen and Feldman, in r²SCAN+rVV10 without spin, by our plane-wave PAW DFT code. That relaxed the cell's atoms again at its volume, to 0.003 eV/Å, and found its force constants by perturbation theory, at 500 eV and Γ. They were interpolated to 4×4×4 wavevectors, with the long-ranged forces of the Born charges. A mode's diffusivity sums its couplings to the others by the heat flux, and we gave that sum's delta function a Gaussian's standard deviation of 1.1 meV, which is four spacings of the lower half of the modes. The modes have Bose–Einstein statistics, and the structure is frozen at every temperature. Anharmonicity, the long free paths of sound waves, any electrons' heat and a film's interfaces are left out.", "known_error": "It usually reads low, and it failed its check on films. For about 55 bulk oxide glasses at room temperature, it gave a median 0.8 of the measured value, and 0.65 to 1.1 for eight in ten. About a quarter of those were measured as diffusivities, which we multiplied by our own heat capacities. For 19 oxide and nitride films the median was 0.8 too, but that range was 0.5 to 1.6, and it predicted the changes between one laboratory's films no better than assuming none. In–Zn and In–Ga–Zn oxides read 0.45 to 0.75, and no oxide of Hf or Zr could be checked. Other temperatures are nearly unchecked, and the cold values can be much lower still, as Si₃N₄'s was at 100 K.", "at_300_k_w_per_m_k": 0.818, "along_x_y_and_z_at_300_k_w_per_m_k": [0.794, 0.824, 0.836], "by_temperature_w_per_m_k": {"100 K": 0.403, "150 K": 0.562, "200 K": 0.678, "250 K": 0.76, "300 K": 0.818, "400 K": 0.89, "500 K": 0.929, "600 K": 0.953}}, "dielectric_response": {"method": "Perturbation theory in r²SCAN+rVV10 by our DFT code, on a shifted 2×2×2 mesh, with the ions' part from the harmonic modes at Γ. One soft mode can dominate that part in a cell.", "known_error": "These weren't themselves checked against measurements. In 356 oxide cells both constants were a median 2% above those of a method in VASP, whose static constant erred by about 25% against measured oxides. That one was 1.6 to 1.8 times too high for five of nine films with much La or Zr, and only 0.4 to 0.6 of the four highest measured constants, those of Nb₂O₅, SrTa₂O₆, LaLuO₃ and a bismuth borate.", "electronic_dielectric_constant": 4.34, "static_dielectric_constant": 19.6, "mean_born_charges_e": {"Ba": 2.89, "Hf": 4.97, "O": -2.5, "Zr": 4.99}}, "run_times": ["r²SCAN+rVV10 relaxation, perturbation theory with a field and Allen–Feldman sums in our DFT code (100 atoms): 776 s on 16 vCPUs (AMD EPYC)."]}